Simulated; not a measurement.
{"formula": "K2LiAlH6", "space_group": "R-3m", "property": "electronic permittivity and Born charges", "method": {"name": "HSE06 perturbation theory, with the ions held, on the structure from r²SCAN", "program": "dft", "known_error": "In our tests of HSE06 on 19 crystals without moments, the electronic permittivity was typically 2% from the measured one, and at worst 35% too low."}, "notes": ["The indices and the reflectance, at normal incidence, hold well below the gap and above the vibrations, and the polarisability is by Clausius and Mossotti's relation. A single permittivity is a mean over directions, and the single index and the reflectance follow from the mean electronic permittivity. The principal indices are listed lowest first, and the birefringence is their spread.", "Tensors have x along a and y in the plane of a and b, and a Born tensor is that of the atom at its site's listed position, with a row for each direction of the field. An element's sites are numbered in the structure's order.", "The structure's stability wasn't tested in HSE06.", "The remaining notes are on the crystal's structure and ground state.", "The gap in r²SCAN is typically 20 to 30% too narrow, by our tests."], "values": {"electronic_permittivity": 3.15, "refractive_index": 1.78, "principal_refractive_indices": [1.771, 1.771, 1.786], "birefringence": 0.015, "reflectance_below_the_gap": 0.078, "electronic_polarisability_Å3_per_formula_unit": 12.1, "electronic_permittivity_tensor": [[3.14, 0, 0], [0, 3.14, 0], [0, 0, 3.19]], "born_charges_e": [{"site": "K1", "mean": 1.06, "tensor": [[1.07, 0, 0], [0, 1.07, 0], [0, 0, 1.05]]}, {"site": "K2", "mean": 1.09, "tensor": [[1.13, 0, 0], [0, 1.13, 0], [0, 0, 1.02]]}, {"site": "Li", "mean": 1.02, "tensor": [[0.92, 0, 0], [0, 0.92, 0], [0, 0, 1.21]]}, {"site": "Al1", "mean": 2.25, "tensor": [[2.31, 0, 0], [0, 2.31, 0], [0, 0, 2.14]]}, {"site": "Al2", "mean": 1.94, "tensor": [[1.83, 0, 0], [0, 1.83, 0], [0, 0, 2.17]]}, {"site": "H1", "mean": -0.85, "tensor": [[-0.88, 0.12, 0.15], [0.12, -0.74, -0.09], [0.11, -0.06, -0.94]]}, {"site": "H2", "mean": -0.9, "tensor": [[-1.02, 0.18, -0.23], [0.18, -0.81, 0.13], [-0.22, 0.13, -0.88]]}]}, "structure": {"cell": {"a": 5.564, "c": 27.142}, "sites": [["K", "6c", 0, 0, 0.127], ["K", "6c", 0, 0, 0.2863], ["Li", "6c", 0, 0, 0.4075], ["Al", "3a", 0, 0, 0], ["Al", "3b", 0, 0, 0.5], ["H", "18h", 0.1445, 0.8555, 0.4608], ["H", "18h", 0.1512, 0.8488, 0.0372]], "relaxed_in": "r²SCAN", "starting_structure": "a calculated one from the Materials Project"}, "ground_state": {"method": "r²SCAN", "program": "dft", "energy_above_hull_meV_per_atom": 0, "magnetic_order": "none"}, "run_times": {"this_property": ["HSE06 single point (20 atoms, 16 k-points): 6 s on 16 vCPUs (AMD EPYC).", "HSE06 DFPT permittivity and Born charges with their ground state (20 atoms, 16 k-points, further k-points of its own for the field's response): 23 s on 16 vCPUs (AMD EPYC).", "Together these used 7.7 vCPU-minutes."]}}